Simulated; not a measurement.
{"formula": "Hf2CoAl3", "space_group": "P6_3/mmc", "property": "Bader charges", "method": {"name": "r²SCAN, with Bader's analysis of the density", "program": "our DFT code", "known_error": "In our tests on over 100 crystals, our DFT code's and VASP's mean charges of an element differed by 0.01 e in the median, and by about 0.3 e at most, in perchlorates, where our DFT code's match a calculation with all the electrons."}, "notes": ["A Bader charge is not an oxidation state: in a salt it's usually smaller, and in an alloy it also counts how the atoms share the space.", "Our own script averages the atoms' charges, and gives any maximum of the density on a bond between two like atoms of a non-metal or metalloid to those atoms.", "Electrons between the atoms, as in an electride, count as an atom's unless the density has a maximum there.", "The values leave out spin–orbit coupling.", "The remaining notes are on the crystal's structure and ground state.", "r²SCAN can give a metal moments that are too large, or that the real one lacks, and can choose the wrong order."], "values": {"mean_charges_e": {"Hf": 1.08, "Co": -2.33, "Al": 0.06}, "mean_basin_volumes_Å3": {"Hf": 16.3, "Co": 21.8, "Al": 14.1}}, "structure": {"cell": {"a": 5.2, "c": 8.257}, "sites": [["Hf", "4f", "1/3", "2/3", 0.0607], ["Co", "2a", 0, 0, 0], ["Al", "6h", 0.8338, 0.6676, 0.25]], "relaxed_in": "r²SCAN", "starting_structure": "a calculated one from the Materials Project"}, "ground_state": {"method": "r²SCAN", "program": "our DFT code", "energy_above_hull_meV_per_atom": 0, "magnetic_order": "ferromagnetic"}, "run_times": {"this_property": ["Our DFT code, r²SCAN single point with Bader charges (12 atoms, 600 k-points, spin-polarised): 31 s on 16 vCPUs (AMD EPYC)."]}}